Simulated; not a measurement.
{"material": "NbCrN on Ge(110)", "family": "metallic compounds on silicon and germanium", "design": {"semiconductor": "Ge", "face": "(110)", "contact": "NbCrN"}, "name": "NbCrN on Ge(110)", "semiconductor": "Ge", "semiconductor_face": "(110)", "contact": "NbCrN", "contact_structure": "relaxed from COD 1528599", "contact_space_group": "P4/nmm", "spin": "none, so any magnetic order is left out", "terminating_element": null, "segregated_element": null, "method": "Periodic cells of alternating semiconductor and contact, each with two interfaces and its own orientation of the contact, which takes the strain. The learned potential PET-MAD chose each cell's endings and arrangement. Our DFT code then relaxed all but the semiconductor's middle in r²SCAN (PAW, 480 eV). A barrier joins r²SCAN's Fermi level to the bulk's HSE06 band edges through the electrostatic potential in that middle, with spin–orbit coupling in the valence edge. It and the interface energy are means of the cell's two interfaces. The interface energy is against the bulk semiconductor and the strained contact, whose strain energy is the learned potential's, at the chemical potentials given, which are in the middle of any range that is left free, and against the pure element for any added atoms. That with no reservoir has each cell at the potentials that favour it least, of those that the two crystals allow. A relaxation has settled once its forces are under 0.12 eV/Å and the next step promises under 0.03 eV, or once they are under 0.35 eV/Å and two steps have gained under 0.03 eV.", "check_against_measurements": {"summary": "This method failed its comparison with measurements on such contacts. Against published barriers of 12 compound contacts on Si and Ge, half of them sputtered nitrides and most with one reading, it was 0.30 eV off (root mean square). The difference between two contacts was 0.36 eV off, which is worse than the 0.26 eV of predicting none, and had the right sign in only 7 of 18 pairs that differ by 0.2 eV or more. Three of the nitrides, including the worst miss, had an amorphous layer at the interface, which the calculation lacks, but it fails without them too. SiGe and interface energies are unchecked. So these values are this method's, and aren't known to be a real contact's.", "properties": {}}, "known_limit": "In the comparison with measurements, six of the seven contacts on Ge whose electron barriers were calculated under 0.35 eV measure 0.49 to 0.60 eV. So a low calculated electron barrier on Ge, or a high one for holes, is probably not a real contact's.", "notes": ["every interface is clean and at 0 K; the search lets the outer 3 to 4 Å of each crystal mix, which for a reactive metal can take up most or all of the contact, as that may be only 11 Å thick", "the search is short and can miss the lowest arrangement, and the barriers have no image lowering or band bending", "the k-mesh is shifted to leave out the zone's centre, so states at a band's very edge aren't sampled; a negative barrier means that the Fermi level lies in the band, and its size is rough", "VASP supplied the band edges' small steps from the k-mesh to the true extrema, and the spin–orbit shift"], "caution": "Some of these results are doubtful; see the notes after them.", "electron_barrier_eV": 0.5, "hole_barrier_eV": 0.15, "hse06_band_gap_eV": 0.65, "interface_energy_J_per_m2": 0.38, "interface_energy_with_no_reservoir_J_per_m2": 2.0, "values_are": "means over the cells", "cells_without_a_result": 0, "barrier_standard_error_eV": 0.16, "barrier_standard_error_is": "from these cells' scatter", "chemical_potentials_against_the_elements_eV": {"Ge": 0.0, "Nb": -0.89, "Cr": -0.89, "N": -0.89}, "cells": [{"contact_face": "(001)", "contact_strains_percent": [0.0, -5.7], "area_angstrom2": 68.3, "formula": "Cr32Ge78N48Nb48", "electron_barrier_eV": 0.34, "hole_barrier_eV": 0.31, "interface_energy_J_per_m2": 0.21, "k_mesh": [6, 2, 1], "largest_force_eV_per_angstrom": 0.162, "relaxation_settled": true, "thickest_mixed_layer_angstrom": 0.0, "contact_atoms": 128, "contact_atoms_over_3.6_angstrom_from_the_semiconductors": 96, "structure_from_the_learned_potential": {"lattice_angstrom": [[0.0, 5.676, 0.0], [-12.04, 0.0, 0.0], [2.555, -1.423, 46.995]], "species": ["Nb", "Nb", "Nb", "Nb", "Nb", "Nb", "Nb", "Nb", "N", "N", "N", "N", "N", "N", "N", "N", "N", "N", "N", "N", "N", "N", "N", "N", "Nb", "Nb", "Nb", "Nb", "Nb", "Nb", "Nb", "Nb", "Ge", "Ge", "Ge", "Ge", "Ge", "Ge", "Ge", "Ge", "Ge", "Ge", "Ge", "Ge", "Ge", "Ge", "Ge", "Ge", "Ge", "Ge", "Ge", "Ge", "Ge", "Ge", "Ge", "Ge", "Ge", "Ge", "Ge", "Ge", "Ge", "Ge", "Ge", "Ge", "Ge", "Ge", "Ge", "Ge", "Ge", "Ge", "Ge", "Ge", "Ge", "Ge", "Ge", "Ge", "Ge", "Ge", "Ge", "Ge", "Ge", "Ge", "Ge", "Ge", "Ge", "Ge", "Ge", "Ge", "Ge", "Ge", "Ge", "Ge", "Ge", "Ge", "Ge", "Ge", "Ge", "Ge", "Ge", "Ge", "Ge", "Ge", "Ge", "Ge", "Ge", "Ge", "Ge", "Ge", "Ge", "Ge", "Nb", "Nb", "Nb", "Nb", "Nb", "Nb", "Nb", "Nb", "N", "N", "N", "N", "N", "N", "N", "N", "N", "N", "N", "N", "N", "N", "N", "N", "Nb", "Nb", "Nb", "Nb", "Nb", "Nb", "Nb", "Nb", "Cr", "Cr", "Cr", "Cr", "Cr", "Cr", "Cr", "Cr", "Cr", "Cr", "Cr", "Cr", "Cr", "Cr", "Cr", "Cr", "Nb", "Nb", "Nb", "Nb", "Nb", "Nb", "Nb", "Nb", "N", "N", "N", "N", "N", "N", "N", "N", "N", "N", "N", "N", "N", "N", "N", "N", "Nb", "Nb", "Nb", "Nb", "Nb", "Nb", "Nb", "Nb", "Cr", "Cr", "Cr", "Cr", "Cr", "Cr", "Cr", "Cr", "Cr", "Cr", "Cr", "Cr", "Cr", "Cr", "Cr", "Cr"], "cartesian_positions_angstrom": [[-1.015, 3.55, -17.325], [-7.034, 3.551, -17.326], [-7.034, 0.712, -17.315], [-1.015, 0.714, -17.316], [-4.024, 3.578, -17.303], [-10.044, 3.524, -17.303], [-10.045, 0.746, -17.297], [-4.024, 0.68, -17.296], [-11.562, 2.132, -17.096], [-5.542, 4.968, -17.096], [-2.505, 4.969, -17.096], [-8.525, 2.132, -17.095], [-11.537, 4.973, -17.039], [-5.516, 2.127, -17.038], [-8.551, 4.973, -17.037], [-2.531, 2.127, -17.037], [-7.032, 3.553, -15.058], [-1.016, 3.551, -15.059], [-4.025, 3.622, -14.988], [-10.044, 3.483, -14.982], [-1.013, 0.716, -14.922], [-7.034, 0.713, -14.922], [-4.023, 0.617, -14.89], [-10.046, 0.81, -14.881], [-11.58, 4.988, -14.782], [-5.561, 2.116, -14.774], [-8.509, 4.987, -14.778], [-2.489, 2.115, -14.77], [-2.521, 4.914, -14.204], [-8.543, 2.187, -14.203], [-5.531, 4.915, -14.197], [-11.554, 2.19, -14.189], [-2.015, 2.756, -12.213], [-12.028, 4.347, -12.215], [-6.007, 2.759, -12.211], [-8.034, 4.344, -12.216], [-10.027, 2.61, -11.976], [-4.011, 4.494, -11.979], [-1.992, 1.469, -10.084], [-6.034, 1.468, -10.085], [-8.011, 5.634, -10.088], [-0.015, 5.634, -10.087], [-10.031, 1.332, -9.936], [-4.012, 0.092, -9.936], [-1.996, 2.843, -8.038], [-6.026, 2.842, -8.038], [-8.016, 4.257, -8.042], [-0.005, 4.257, -8.042], [-10.031, 2.839, -8.01], [-4.011, 4.258, -8.011], [-2.007, 1.419, -6.02], [-10.033, 1.419, -6.02], [-6.02, 1.419, -6.02], [0.0, 0.0, -6.02], [-8.027, 0.0, -6.02], [-4.013, 0.0, -6.02], [0.0, 4.257, -4.013], [-8.027, 4.257, -4.013], [-4.013, 4.257, -4.013], [-10.033, 2.838, -4.013], [-6.02, 2.838, -4.013], [-2.007, 2.838, -4.013], [-10.033, 1.419, -2.007], [-6.02, 1.419, -2.007], [-2.007, 1.419, -2.007], [-8.027, 0.0, -2.007], [-4.013, 0.0, -2.007], [0.0, 0.0, -2.007], [-8.027, 4.257, 0.0], [-4.013, 4.257, 0.0], [0.0, 4.257, 0.0], [-6.02, 2.838, 0.0], [-2.007, 2.838, 0.0], [-10.033, 2.838, 0.0], [-6.02, 1.419, 2.007], [-2.007, 1.419, 2.007], [-10.033, 1.419, 2.007], [-4.013, 0.0, 2.007], [0.0, 0.0, 2.007], [-8.027, 0.0, 2.007], [-4.013, 4.257, 4.013], [0.0, 4.257, 4.013], [-8.027, 4.257, 4.013], [-2.007, 2.838, 4.013], [-10.033, 2.838, 4.013], [-6.02, 2.838, 4.013], [-2.007, 1.419, 6.02], [-10.033, 1.419, 6.02], [-6.02, 1.419, 6.02], [0.0, 0.0, 6.02], [-8.027, 0.0, 6.02], [-4.013, 0.0, 6.02], [-12.037, 4.261, 8.014], [-6.018, 2.836, 8.013], [-4.003, 4.254, 8.042], [-8.032, 4.256, 8.044], [-10.023, 2.843, 8.039], [-2.012, 2.842, 8.039], [-6.013, 1.326, 9.938], [-12.034, 0.09, 9.944], [-3.989, 5.63, 10.088], [-10.012, 1.467, 10.086], [-2.014, 1.468, 10.086], [-8.036, 5.629, 10.092], [-12.034, 4.488, 11.982], [-6.009, 2.599, 11.982], [-4.016, 4.333, 12.213], [-8.007, 4.333, 12.215], [-1.991, 2.751, 12.217], [-10.035, 2.751, 12.218], [-10.501, 4.904, 14.194], [-4.482, 2.182, 14.192], [-7.492, 2.178, 14.205], [-1.47, 4.909, 14.211], [-10.47, 2.108, 14.784], [-4.451, 4.979, 14.785], [-1.506, 2.109, 14.783], [-7.525, 4.977, 14.788], [-5.985, 0.799, 14.878], [-12.006, 0.611, 14.89], [-2.98, 0.707, 14.922], [-8.995, 0.707, 14.925], [-5.986, 3.477, 14.984], [-12.006, 3.61, 14.988], [-8.999, 3.542, 15.06], [-2.975, 3.546, 15.062], [-1.459, 2.123, 17.041], [-7.48, 4.969, 17.042], [-10.514, 2.123, 17.043], [-4.494, 4.969, 17.044], [-7.505, 2.128, 17.1], [-1.485, 4.964, 17.101], [-4.469, 2.128, 17.103], [-10.488, 4.964, 17.103], [-12.007, 0.675, 17.307], [-5.987, 0.742, 17.307], [-12.008, 3.573, 17.314], [-5.987, 3.52, 17.314], [-8.997, 0.709, 17.325], [-2.978, 0.709, 17.325], [-8.998, 3.546, 17.336], [-2.977, 3.547, 17.336], [-4.486, 4.968, 19.101], [-1.47, 4.968, 19.136], [-10.5, 4.968, 19.138], [-7.485, 4.968, 19.1], [-4.48, 2.13, 19.137], [-1.464, 2.129, 19.1], [-10.506, 2.129, 19.101], [-7.49, 2.13, 19.136], [-2.974, 0.71, 20.397], [-12.004, 0.714, 20.393], [-8.994, 0.71, 20.397], [-5.984, 0.706, 20.393], [-2.974, 3.548, 20.398], [-12.004, 3.542, 20.395], [-8.994, 3.548, 20.398], [-5.984, 3.553, 20.395], [-4.48, 4.965, 22.15], [-1.47, 4.965, 22.15], [-10.499, 4.965, 22.15], [-7.489, 4.965, 22.15], [-4.479, 2.128, 22.15], [-1.469, 2.127, 22.15], [-10.5, 2.127, 22.151], [-7.49, 2.127, 22.15], [-2.974, 0.708, 22.474], [-12.004, 0.707, 22.472], [-8.994, 0.708, 22.474], [-5.984, 0.708, 22.472], [-2.974, 3.546, 22.475], [-12.004, 3.546, 22.473], [-8.994, 3.546, 22.475], [-5.984, 3.545, 22.473], [-4.48, 4.967, 24.527], [-1.469, 4.966, 24.53], [-10.499, 4.967, 24.527], [-7.489, 4.968, 24.53], [-4.479, 2.129, 24.527], [-1.469, 2.129, 24.529], [-10.5, 2.129, 24.527], [-7.489, 2.128, 24.529], [-2.974, 0.71, 24.854], [-12.005, 0.71, 24.854], [-8.995, 0.71, 24.855], [-5.984, 0.71, 24.855], [-2.975, 3.548, 24.854], [-12.004, 3.548, 24.854], [-8.994, 3.548, 24.854], [-5.985, 3.548, 24.854], [-4.478, 4.968, 26.606], [-1.468, 4.972, 26.61], [-10.498, 4.968, 26.606], [-7.488, 4.964, 26.61], [-4.478, 2.13, 26.605], [-1.468, 2.125, 26.608], [-10.499, 2.13, 26.604], [-7.489, 2.135, 26.608], [-2.967, 0.71, 27.9], [-12.009, 0.71, 27.901], [-8.993, 0.71, 27.865], [-5.982, 0.71, 27.866], [-2.972, 3.548, 27.866], [-12.002, 3.548, 27.866], [-8.987, 3.549, 27.901], [-5.989, 3.549, 27.901]]}, "structure_relaxed_in_r2scan": {"lattice_angstrom": [[0.0, 5.676, 0.0], [-12.04, 0.0, 0.0], [2.549, -1.423, 46.919]], "species": ["Nb", "Nb", "Nb", "Nb", "Nb", "Nb", "Nb", "Nb", "N", "N", "N", "N", "N", "N", "N", "N", "N", "N", "N", "N", "N", "N", "N", "N", "Nb", "Nb", "Nb", "Nb", "Nb", "Nb", "Nb", "Nb", "Ge", "Ge", "Ge", "Ge", "Ge", "Ge", "Ge", "Ge", "Ge", "Ge", "Ge", "Ge", "Ge", "Ge", "Ge", "Ge", "Ge", "Ge", "Ge", "Ge", "Ge", "Ge", "Ge", "Ge", "Ge", "Ge", "Ge", "Ge", "Ge", "Ge", "Ge", "Ge", "Ge", "Ge", "Ge", "Ge", "Ge", "Ge", "Ge", "Ge", "Ge", "Ge", "Ge", "Ge", "Ge", "Ge", "Ge", "Ge", "Ge", "Ge", "Ge", "Ge", "Ge", "Ge", "Ge", "Ge", "Ge", "Ge", "Ge", "Ge", "Ge", "Ge", "Ge", "Ge", "Ge", "Ge", "Ge", "Ge", "Ge", "Ge", "Ge", "Ge", "Ge", "Ge", "Ge", "Ge", "Ge", "Ge", "Nb", "Nb", "Nb", "Nb", "Nb", "Nb", "Nb", "Nb", "N", "N", "N", "N", "N", "N", "N", "N", "N", "N", "N", "N", "N", "N", "N", "N", "Nb", "Nb", "Nb", "Nb", "Nb", "Nb", "Nb", "Nb", "Cr", "Cr", "Cr", "Cr", "Cr", "Cr", "Cr", "Cr", "Cr", "Cr", "Cr", "Cr", "Cr", "Cr", "Cr", "Cr", "Nb", "Nb", "Nb", "Nb", "Nb", "Nb", "Nb", "Nb", "N", "N", "N", "N", "N", "N", "N", "N", "N", "N", "N", "N", "N", "N", "N", "N", "Nb", "Nb", "Nb", "Nb", "Nb", "Nb", "Nb", "Nb", "Cr", "Cr", "Cr", "Cr", "Cr", "Cr", "Cr", "Cr", "Cr", "Cr", "Cr", "Cr", "Cr", "Cr", "Cr", "Cr"], "cartesian_positions_angstrom": [[-1.012, 3.551, -17.294], [-7.032, 3.551, -17.294], [-7.032, 0.713, -17.262], [-1.012, 0.713, -17.262], [-4.022, 3.577, -17.301], [-10.042, 3.524, -17.301], [-10.042, 0.749, -17.278], [-4.022, 0.677, -17.279], [-11.556, 2.137, -17.056], [-5.535, 4.965, -17.056], [-2.509, 4.965, -17.054], [-8.529, 2.137, -17.053], [-11.524, 4.971, -17.026], [-5.505, 2.131, -17.026], [-8.56, 4.97, -17.024], [-2.54, 2.131, -17.025], [-7.031, 3.551, -15.009], [-1.012, 3.55, -15.01], [-4.022, 3.622, -14.907], [-10.043, 3.478, -14.909], [-1.011, 0.713, -14.909], [-7.031, 0.712, -14.91], [-4.023, 0.626, -14.817], [-10.043, 0.799, -14.82], [-11.575, 4.964, -14.776], [-5.555, 2.136, -14.777], [-8.509, 4.964, -14.775], [-2.489, 2.136, -14.776], [-2.532, 4.942, -14.176], [-8.553, 2.158, -14.179], [-5.511, 4.942, -14.173], [-11.531, 2.159, -14.174], [-2.018, 2.752, -12.21], [-12.04, 4.347, -12.21], [-6.021, 2.751, -12.21], [-8.038, 4.346, -12.21], [-10.039, 2.583, -11.999], [-4.02, 4.514, -11.999], [-1.991, 1.47, -10.082], [-6.042, 1.469, -10.082], [-8.011, 5.627, -10.081], [-0.022, 5.628, -10.081], [-10.036, 1.331, -9.959], [-4.016, 0.09, -9.959], [-2.0, 2.841, -8.035], [-6.03, 2.84, -8.035], [-8.02, 4.255, -8.035], [-0.01, 4.255, -8.035], [-10.035, 2.834, -8.017], [-4.015, 4.261, -8.018], [-2.007, 1.419, -6.02], [-10.033, 1.419, -6.02], [-6.02, 1.419, -6.02], [0.0, 0.0, -6.02], [-8.027, 0.0, -6.02], [-4.013, 0.0, -6.02], [0.0, 4.257, -4.013], [-8.027, 4.257, -4.013], [-4.013, 4.257, -4.013], [-10.033, 2.838, -4.013], [-6.02, 2.838, -4.013], [-2.007, 2.838, -4.013], [-10.033, 1.419, -2.007], [-6.02, 1.419, -2.007], [-2.007, 1.419, -2.007], [-8.027, 0.0, -2.007], [-4.013, 0.0, -2.007], [0.0, 0.0, -2.007], [-8.027, 4.257, 0.0], [-4.013, 4.257, 0.0], [0.0, 4.257, 0.0], [-6.02, 2.838, 0.0], [-2.007, 2.838, 0.0], [-10.033, 2.838, 0.0], [-6.02, 1.419, 2.007], [-2.007, 1.419, 2.007], [-10.033, 1.419, 2.007], [-4.013, 0.0, 2.007], [0.0, 0.0, 2.007], [-8.027, 0.0, 2.007], [-4.013, 4.257, 4.013], [0.0, 4.257, 4.013], [-8.027, 4.257, 4.013], [-2.007, 2.838, 4.013], [-10.033, 2.838, 4.013], [-6.02, 2.838, 4.013], [-2.007, 1.419, 6.02], [-10.033, 1.419, 6.02], [-6.02, 1.419, 6.02], [0.0, 0.0, 6.02], [-8.027, 0.0, 6.02], [-4.013, 0.0, 6.02], [-12.034, 4.262, 8.022], [-6.014, 2.832, 8.022], [-4.0, 4.256, 8.04], [-8.03, 4.255, 8.039], [-10.02, 2.838, 8.04], [-2.01, 2.84, 8.039], [-6.011, 1.33, 9.968], [-12.032, 0.087, 9.969], [-3.984, 5.626, 10.091], [-10.006, 1.467, 10.091], [-2.015, 1.47, 10.089], [-8.036, 5.624, 10.09], [-12.025, 4.514, 12.015], [-6.004, 2.579, 12.014], [-4.003, 4.345, 12.222], [-8.004, 4.343, 12.222], [-1.984, 2.75, 12.222], [-10.022, 2.748, 12.223], [-10.522, 4.938, 14.189], [-4.504, 2.154, 14.19], [-7.481, 2.153, 14.202], [-1.461, 4.939, 14.202], [-10.48, 2.133, 14.793], [-4.46, 4.959, 14.793], [-1.505, 2.132, 14.789], [-7.525, 4.96, 14.789], [-5.991, 0.795, 14.845], [-12.01, 0.622, 14.843], [-2.984, 0.71, 14.932], [-9.004, 0.707, 14.932], [-5.992, 3.473, 14.932], [-12.011, 3.619, 14.93], [-9.003, 3.547, 15.031], [-2.984, 3.546, 15.03], [-1.453, 2.127, 17.042], [-7.473, 4.966, 17.043], [-10.529, 2.126, 17.045], [-4.51, 4.966, 17.045], [-7.505, 2.132, 17.075], [-1.485, 4.96, 17.074], [-4.478, 2.132, 17.078], [-10.498, 4.96, 17.078], [-12.011, 0.673, 17.3], [-5.991, 0.745, 17.3], [-12.011, 3.573, 17.322], [-5.991, 3.52, 17.322], [-9.001, 0.708, 17.283], [-2.981, 0.709, 17.283], [-9.001, 3.547, 17.315], [-2.981, 3.546, 17.315], [-4.492, 4.97, 19.082], [-1.483, 4.967, 19.107], [-10.498, 4.967, 19.109], [-7.489, 4.97, 19.082], [-4.479, 2.126, 19.109], [-1.469, 2.123, 19.081], [-10.512, 2.123, 19.082], [-7.503, 2.126, 19.108], [-2.979, 0.709, 20.371], [-12.01, 0.709, 20.368], [-9.0, 0.709, 20.371], [-5.989, 0.708, 20.368], [-2.98, 3.546, 20.374], [-12.009, 3.545, 20.371], [-8.999, 3.546, 20.375], [-5.99, 3.548, 20.371], [-4.485, 4.965, 22.119], [-1.474, 4.966, 22.12], [-10.505, 4.965, 22.121], [-7.493, 4.965, 22.118], [-4.485, 2.128, 22.121], [-1.473, 2.128, 22.118], [-10.505, 2.128, 22.119], [-7.494, 2.128, 22.12], [-2.979, 0.708, 22.449], [-12.009, 0.708, 22.449], [-8.999, 0.708, 22.448], [-5.989, 0.708, 22.447], [-2.979, 3.547, 22.451], [-12.009, 3.547, 22.449], [-8.999, 3.547, 22.453], [-5.989, 3.546, 22.451], [-4.484, 4.966, 24.492], [-1.473, 4.966, 24.494], [-10.504, 4.966, 24.494], [-7.493, 4.966, 24.493], [-4.484, 2.128, 24.49], [-1.473, 2.128, 24.49], [-10.504, 2.128, 24.488], [-7.493, 2.127, 24.492], [-2.978, 0.709, 24.822], [-12.009, 0.709, 24.823], [-8.998, 0.709, 24.82], [-5.989, 0.709, 24.821], [-2.978, 3.546, 24.82], [-12.009, 3.546, 24.821], [-8.998, 3.546, 24.822], [-5.99, 3.546, 24.823], [-4.484, 4.966, 26.57], [-1.474, 4.966, 26.573], [-10.503, 4.966, 26.57], [-7.493, 4.966, 26.572], [-4.483, 2.128, 26.566], [-1.473, 2.126, 26.569], [-10.504, 2.128, 26.566], [-7.494, 2.129, 26.57], [-2.972, 0.704, 27.858], [-12.014, 0.704, 27.858], [-9.005, 0.707, 27.832], [-5.981, 0.707, 27.833], [-2.985, 3.548, 27.832], [-12.001, 3.548, 27.832], [-8.992, 3.551, 27.858], [-5.994, 3.551, 27.858]]}}, {"contact_face": "(001)", "contact_strains_percent": [6.7, -5.7], "area_angstrom2": 91.1, "formula": "Cr40Ge104N60Nb60", "electron_barrier_eV": 0.66, "hole_barrier_eV": -0.01, "interface_energy_J_per_m2": 0.55, "k_mesh": [6, 2, 1], "largest_force_eV_per_angstrom": 0.068, "relaxation_settled": true, "thickest_mixed_layer_angstrom": 0.0, "contact_atoms": 160, "contact_atoms_over_3.6_angstrom_from_the_semiconductors": 120, "structure_from_the_learned_potential": {"lattice_angstrom": [[0.0, 5.676, 0.0], [-16.053, 0.0, 0.0], [7.758, -1.431, 46.443]], "species": ["Nb", "Nb", "Nb", "Nb", "Nb", "Nb", "Nb", "Nb", "Nb", "Nb", "N", "N", "N", "N", "N", "N", "N", "N", "N", "N", "N", "N", "N", "N", "N", "N", "N", "N", "N", "N", "Nb", "Nb", "Nb", "Nb", "Nb", "Nb", "Nb", "Nb", "Nb", "Nb", "Ge", "Ge", "Ge", "Ge", "Ge", "Ge", "Ge", "Ge", "Ge", "Ge", "Ge", "Ge", "Ge", "Ge", "Ge", "Ge", "Ge", "Ge", "Ge", "Ge", "Ge", "Ge", "Ge", "Ge", "Ge", "Ge", "Ge", "Ge", "Ge", "Ge", "Ge", "Ge", "Ge", "Ge", "Ge", "Ge", "Ge", "Ge", "Ge", "Ge", "Ge", "Ge", "Ge", "Ge", "Ge", "Ge", "Ge", "Ge", "Ge", "Ge", "Ge", "Ge", "Ge", "Ge", "Ge", "Ge", "Ge", "Ge", "Ge", "Ge", "Ge", "Ge", "Ge", "Ge", "Ge", "Ge", "Ge", "Ge", "Ge", "Ge", "Ge", "Ge", "Ge", "Ge", "Ge", "Ge", "Ge", "Ge", "Ge", "Ge", "Ge", "Ge", "Ge", "Ge", "Ge", "Ge", "Ge", "Ge", "Ge", "Ge", "Ge", "Ge", "Ge", "Ge", "Ge", "Ge", "Ge", "Ge", "Ge", "Ge", "Ge", "Ge", "Ge", "Ge", "Nb", "Nb", "Nb", "Nb", "Nb", "Nb", "Nb", "Nb", "Nb", "Nb", "N", "N", "N", "N", "N", "N", "N", "N", "N", "N", "N", "N", "N", "N", "N", "N", "N", "N", "N", "N", "Nb", "Nb", "Nb", "Nb", "Nb", "Nb", "Nb", "Nb", "Nb", "Nb", "Cr", "Cr", "Cr", "Cr", "Cr", "Cr", "Cr", "Cr", "Cr", "Cr", "Cr", "Cr", "Cr", "Cr", "Cr", "Cr", "Cr", "Cr", "Cr", "Cr", "Nb", "Nb", "Nb", "Nb", "Nb", "Nb", "Nb", "Nb", "Nb", "Nb", "N", "N", "N", "N", "N", "N", "N", "N", "N", "N", "N", "N", "N", "N", "N", "N", "N", "N", "N", "N", "Nb", "Nb", "Nb", "Nb", "Nb", "Nb", "Nb", "Nb", "Nb", "Nb", "Cr", "Cr", "Cr", "Cr", "Cr", "Cr", "Cr", "Cr", "Cr", "Cr", "Cr", "Cr", "Cr", "Cr", "Cr", "Cr", "Cr", "Cr", "Cr", "Cr"], "cartesian_positions_angstrom": [[-13.114, 3.546, -17.15], [-6.725, 3.538, -17.144], [-3.466, 3.564, -17.144], [-0.278, 3.572, -17.133], [-9.915, 3.524, -17.13], [-13.113, 0.718, -17.119], [-3.466, 0.687, -17.114], [-6.726, 0.731, -17.11], [-0.279, 0.675, -17.11], [-9.915, 0.755, -17.104], [-1.87, 2.124, -16.955], [-8.325, 4.975, -16.945], [-11.504, 4.974, -16.938], [-14.734, 2.126, -16.924], [-8.309, 2.137, -16.944], [-1.877, 4.962, -16.95], [-5.084, 2.129, -16.913], [-11.525, 2.135, -16.918], [-5.106, 4.97, -16.893], [-14.71, 4.968, -16.863], [-13.104, 3.549, -14.963], [-6.734, 3.553, -14.939], [-3.451, 3.546, -14.931], [-0.306, 3.549, -14.906], [-9.904, 3.539, -14.894], [-0.302, 0.654, -14.814], [-3.436, 0.679, -14.814], [-13.095, 0.724, -14.808], [-6.756, 0.741, -14.806], [-9.907, 0.788, -14.792], [-1.896, 2.093, -14.784], [-8.281, 5.006, -14.779], [-11.571, 5.011, -14.771], [-14.647, 2.092, -14.761], [-5.19, 2.113, -14.74], [-5.002, 4.969, -14.701], [-14.808, 4.9, -14.433], [-11.464, 2.216, -14.255], [-8.34, 2.218, -14.168], [-1.878, 4.886, -14.145], [-14.063, 2.824, -12.21], [-11.972, 4.299, -12.193], [-5.997, 2.747, -12.169], [-8.042, 4.301, -12.166], [-2.0, 2.79, -12.157], [-4.007, 4.406, -12.13], [-0.045, 4.472, -12.038], [-9.992, 2.614, -11.984], [-14.039, 1.465, -10.106], [-6.018, 1.416, -10.082], [-12.052, 5.634, -10.084], [-4.012, 0.032, -10.05], [-8.001, 5.607, -10.05], [-2.022, 1.494, -10.042], [-0.006, 0.095, -9.995], [-10.02, 1.309, -9.958], [-6.01, 2.812, -8.049], [-14.043, 2.83, -8.05], [-4.022, 4.281, -8.044], [-16.043, 4.281, -8.037], [-10.036, 2.823, -8.026], [-12.05, 4.252, -8.043], [-2.011, 2.88, -8.018], [-8.01, 4.224, -8.022], [-14.047, 1.419, -6.02], [-10.033, 1.419, -6.02], [-6.02, 1.419, -6.02], [-2.007, 1.419, -6.02], [-12.04, 0.0, -6.02], [-8.027, 0.0, -6.02], [-4.013, 0.0, -6.02], [0.0, 0.0, -6.02], [-12.04, 4.257, -4.013], [-8.027, 4.257, -4.013], [-4.013, 4.257, -4.013], [0.0, 4.257, -4.013], [-10.033, 2.838, -4.013], [-6.02, 2.838, -4.013], [-2.007, 2.838, -4.013], [-14.047, 2.838, -4.013], [-10.033, 1.419, -2.007], [-6.02, 1.419, -2.007], [-2.007, 1.419, -2.007], [-14.047, 1.419, -2.007], [-8.027, 0.0, -2.007], [-4.013, 0.0, -2.007], [0.0, 0.0, -2.007], [-12.04, 0.0, -2.007], [-8.027, 4.257, 0.0], [-4.013, 4.257, 0.0], [0.0, 4.257, 0.0], [-12.04, 4.257, 0.0], [-6.02, 2.838, 0.0], [-2.007, 2.838, 0.0], [-14.047, 2.838, 0.0], [-10.033, 2.838, 0.0], [-6.02, 1.419, 2.007], [-2.007, 1.419, 2.007], [-14.047, 1.419, 2.007], [-10.033, 1.419, 2.007], [-4.013, 0.0, 2.007], [0.0, 0.0, 2.007], [-12.04, 0.0, 2.007], [-8.027, 0.0, 2.007], [-4.013, 4.257, 4.013], [0.0, 4.257, 4.013], [-12.04, 4.257, 4.013], [-8.027, 4.257, 4.013], [-2.007, 2.838, 4.013], [-14.047, 2.838, 4.013], [-10.033, 2.838, 4.013], [-6.02, 2.838, 4.013], [-2.007, 1.419, 6.02], [-14.047, 1.419, 6.02], [-10.033, 1.419, 6.02], [-6.02, 1.419, 6.02], [0.0, 0.0, 6.02], [-12.04, 0.0, 6.02], [-8.027, 0.0, 6.02], [-4.013, 0.0, 6.02], [-12.056, 4.219, 8.019], [-2.002, 2.881, 8.015], [-4.024, 4.281, 8.033], [-8.019, 4.252, 8.042], [-10.03, 2.818, 8.028], [-16.044, 4.282, 8.042], [-6.026, 2.832, 8.047], [-14.059, 2.81, 8.046], [-10.046, 1.303, 9.96], [-4.004, 0.096, 9.988], [-1.989, 1.492, 10.035], [-12.067, 5.599, 10.046], [-0.004, 0.023, 10.055], [-14.05, 1.407, 10.072], [-8.014, 5.629, 10.087], [-6.027, 1.463, 10.1], [-10.076, 2.6, 11.992], [-3.966, 4.467, 12.02], [-0.001, 4.388, 12.13], [-2.013, 2.785, 12.153], [-12.022, 4.288, 12.157], [-14.064, 2.728, 12.16], [-8.086, 4.279, 12.191], [-5.994, 2.815, 12.205], [-2.172, 4.874, 14.142], [-11.769, 2.205, 14.159], [-8.643, 2.199, 14.289], [-5.291, 4.885, 14.393], [-15.098, 4.96, 14.702], [-14.901, 2.102, 14.738], [-5.446, 2.08, 14.764], [-8.518, 4.996, 14.769], [-11.812, 4.994, 14.775], [-2.141, 2.082, 14.777], [-10.193, 0.773, 14.793], [-3.738, 0.64, 14.804], [-13.336, 0.729, 14.803], [-6.987, 0.707, 14.803], [-0.601, 0.671, 14.805], [-10.194, 3.531, 14.892], [-3.736, 3.538, 14.9], [-0.587, 3.534, 14.922], [-13.358, 3.542, 14.933], [-6.981, 3.538, 14.958], [-5.38, 4.957, 16.862], [-8.565, 2.124, 16.896], [-14.985, 4.96, 16.893], [-15.009, 2.12, 16.906], [-11.783, 2.128, 16.941], [-2.161, 4.952, 16.945], [-5.357, 2.116, 16.921], [-8.589, 4.965, 16.93], [-2.17, 2.114, 16.944], [-11.77, 4.966, 16.941], [-10.181, 0.744, 17.105], [-3.762, 0.664, 17.108], [-0.574, 0.679, 17.113], [-13.368, 0.722, 17.113], [-6.978, 0.705, 17.117], [-10.179, 3.515, 17.13], [-3.763, 3.562, 17.132], [-0.575, 3.555, 17.141], [-13.37, 3.528, 17.144], [-6.976, 3.539, 17.147], [-2.168, 2.119, 18.924], [-15.005, 2.122, 18.91], [-11.783, 2.125, 18.95], [-8.575, 2.123, 18.931], [-5.356, 2.121, 18.913], [-2.16, 4.96, 18.951], [-14.993, 4.963, 18.91], [-11.772, 4.966, 18.922], [-8.589, 4.965, 18.917], [-5.37, 4.962, 18.917], [-0.545, 3.538, 20.174], [-13.394, 3.543, 20.174], [-10.177, 3.546, 20.176], [-6.969, 3.541, 20.172], [-3.764, 3.536, 20.174], [-0.544, 0.703, 20.17], [-13.393, 0.702, 20.171], [-10.177, 0.701, 20.174], [-6.969, 0.702, 20.17], [-3.764, 0.703, 20.171], [-2.154, 2.119, 21.936], [-14.997, 2.119, 21.933], [-11.787, 2.12, 21.939], [-8.573, 2.12, 21.936], [-5.366, 2.119, 21.933], [-2.154, 4.956, 21.937], [-14.995, 4.957, 21.932], [-11.786, 4.957, 21.937], [-8.574, 4.957, 21.936], [-5.367, 4.956, 21.933], [-0.547, 3.538, 22.203], [-13.391, 3.538, 22.204], [-10.179, 3.538, 22.206], [-6.969, 3.538, 22.203], [-3.76, 3.538, 22.203], [-0.547, 0.699, 22.201], [-13.391, 0.7, 22.203], [-10.179, 0.701, 22.205], [-6.969, 0.7, 22.202], [-3.76, 0.699, 22.202], [-2.154, 2.122, 24.232], [-14.996, 2.122, 24.235], [-11.786, 2.122, 24.235], [-8.574, 2.122, 24.234], [-5.365, 2.122, 24.234], [-2.154, 4.961, 24.232], [-14.996, 4.96, 24.236], [-11.786, 4.959, 24.236], [-8.574, 4.959, 24.236], [-5.365, 4.96, 24.234], [-0.549, 3.541, 24.505], [-13.394, 3.54, 24.51], [-10.181, 3.54, 24.505], [-6.968, 3.54, 24.508], [-3.761, 3.541, 24.505], [-0.548, 0.703, 24.504], [-13.392, 0.703, 24.509], [-10.181, 0.702, 24.506], [-6.97, 0.702, 24.508], [-3.762, 0.703, 24.504], [-2.157, 2.129, 26.262], [-14.994, 2.126, 26.266], [-11.791, 2.12, 26.266], [-8.569, 2.119, 26.265], [-5.367, 2.125, 26.266], [-2.157, 4.959, 26.265], [-14.994, 4.96, 26.269], [-11.791, 4.962, 26.268], [-8.568, 4.961, 26.268], [-5.366, 4.96, 26.268], [-0.562, 3.545, 27.519], [-13.396, 3.542, 27.531], [-10.174, 3.539, 27.487], [-6.964, 3.541, 27.523], [-3.746, 3.544, 27.52], [-0.551, 0.704, 27.49], [-13.383, 0.701, 27.528], [-10.167, 0.698, 27.512], [-6.976, 0.7, 27.526], [-3.76, 0.703, 27.5]]}, "structure_relaxed_in_r2scan": {"lattice_angstrom": [[0.0, 5.676, 0.0], [-16.053, 0.0, 0.0], [7.684, -1.427, 46.24]], "species": ["Nb", "Nb", "Nb", "Nb", "Nb", "Nb", "Nb", "Nb", "Nb", "Nb", "N", "N", "N", "N", "N", "N", "N", "N", "N", "N", "N", "N", "N", "N", "N", "N", "N", "N", "N", "N", "Nb", "Nb", "Nb", "Nb", "Nb", "Nb", "Nb", "Nb", "Nb", "Nb", "Ge", "Ge", "Ge", "Ge", "Ge", "Ge", "Ge", "Ge", "Ge", "Ge", "Ge", "Ge", "Ge", "Ge", "Ge", "Ge", "Ge", "Ge", "Ge", "Ge", "Ge", "Ge", "Ge", "Ge", "Ge", "Ge", "Ge", "Ge", "Ge", "Ge", "Ge", "Ge", "Ge", "Ge", "Ge", "Ge", "Ge", "Ge", "Ge", "Ge", "Ge", "Ge", "Ge", "Ge", "Ge", "Ge", "Ge", "Ge", "Ge", "Ge", "Ge", "Ge", "Ge", "Ge", "Ge", "Ge", "Ge", "Ge", "Ge", "Ge", "Ge", "Ge", "Ge", "Ge", "Ge", "Ge", "Ge", "Ge", "Ge", "Ge", "Ge", "Ge", "Ge", "Ge", "Ge", "Ge", "Ge", "Ge", "Ge", "Ge", "Ge", "Ge", "Ge", "Ge", "Ge", "Ge", "Ge", "Ge", "Ge", "Ge", "Ge", "Ge", "Ge", "Ge", "Ge", "Ge", "Ge", "Ge", "Ge", "Ge", "Ge", "Ge", "Ge", "Ge", "Nb", "Nb", "Nb", "Nb", "Nb", "Nb", "Nb", "Nb", "Nb", "Nb", "N", "N", "N", "N", "N", "N", "N", "N", "N", "N", "N", "N", "N", "N", "N", "N", "N", "N", "N", "N", "Nb", "Nb", "Nb", "Nb", "Nb", "Nb", "Nb", "Nb", "Nb", "Nb", "Cr", "Cr", "Cr", "Cr", "Cr", "Cr", "Cr", "Cr", "Cr", "Cr", "Cr", "Cr", "Cr", "Cr", "Cr", "Cr", "Cr", "Cr", "Cr", "Cr", "Nb", "Nb", "Nb", "Nb", "Nb", "Nb", "Nb", "Nb", "Nb", "Nb", "N", "N", "N", "N", "N", "N", "N", "N", "N", "N", "N", "N", "N", "N", "N", "N", "N", "N", "N", "N", "Nb", "Nb", "Nb", "Nb", "Nb", "Nb", "Nb", "Nb", "Nb", "Nb", "Cr", "Cr", "Cr", "Cr", "Cr", "Cr", "Cr", "Cr", "Cr", "Cr", "Cr", "Cr", "Cr", "Cr", "Cr", "Cr", "Cr", "Cr", "Cr", "Cr"], "cartesian_positions_angstrom": [[-13.065, 3.554, -17.056], [-6.73, 3.537, -17.092], [-3.366, 3.572, -17.097], [-0.286, 3.566, -17.118], [-9.817, 3.544, -17.116], [-13.064, 0.719, -17.022], [-3.363, 0.698, -17.063], [-6.732, 0.737, -17.059], [-0.291, 0.7, -17.083], [-9.812, 0.736, -17.084], [-1.824, 2.135, -16.927], [-8.277, 4.976, -16.926], [-11.407, 4.977, -16.887], [-14.737, 2.134, -16.898], [-8.283, 2.143, -16.88], [-1.818, 4.968, -16.887], [-5.023, 2.135, -16.92], [-11.424, 2.142, -16.812], [-5.068, 4.974, -16.914], [-14.717, 4.969, -16.838], [-13.073, 3.556, -14.9], [-6.721, 3.535, -14.909], [-3.371, 3.574, -14.905], [-0.338, 3.564, -14.872], [-9.761, 3.548, -14.861], [-0.356, 0.681, -14.757], [-3.348, 0.673, -14.787], [-13.072, 0.718, -14.748], [-6.744, 0.761, -14.783], [-9.742, 0.753, -14.753], [-1.839, 2.093, -14.678], [-8.253, 5.018, -14.682], [-11.482, 5.008, -14.702], [-14.659, 2.101, -14.719], [-5.128, 2.103, -14.795], [-4.964, 5.0, -14.793], [-14.801, 4.982, -14.666], [-11.352, 2.14, -14.619], [-8.275, 2.22, -14.126], [-1.828, 4.886, -14.114], [-14.101, 2.82, -12.14], [-12.0, 4.257, -12.136], [-5.974, 2.696, -12.144], [-8.04, 4.235, -12.095], [-1.995, 2.864, -12.091], [-4.044, 4.427, -12.131], [0.008, 4.478, -12.034], [-10.043, 2.62, -12.016], [-14.034, 1.465, -10.066], [-6.025, 1.404, -10.056], [-12.057, 5.622, -10.065], [-4.007, 0.033, -10.047], [-8.012, 5.606, -10.02], [-2.018, 1.495, -10.015], [-0.005, 0.098, -9.997], [-10.032, 1.314, -9.99], [-6.015, 2.82, -8.038], [-14.041, 2.838, -8.03], [-4.019, 4.278, -8.038], [-16.047, 4.28, -8.032], [-10.038, 2.815, -8.031], [-12.047, 4.253, -8.028], [-2.012, 2.883, -8.006], [-8.019, 4.217, -8.009], [-14.047, 1.419, -6.02], [-10.033, 1.419, -6.02], [-6.02, 1.419, -6.02], [-2.007, 1.419, -6.02], [-12.04, 0.0, -6.02], [-8.027, 0.0, -6.02], [-4.013, 0.0, -6.02], [0.0, 0.0, -6.02], [-12.04, 4.257, -4.013], [-8.027, 4.257, -4.013], [-4.013, 4.257, -4.013], [0.0, 4.257, -4.013], [-10.033, 2.838, -4.013], [-6.02, 2.838, -4.013], [-2.007, 2.838, -4.013], [-14.047, 2.838, -4.013], [-10.033, 1.419, -2.007], [-6.02, 1.419, -2.007], [-2.007, 1.419, -2.007], [-14.047, 1.419, -2.007], [-8.027, 0.0, -2.007], [-4.013, 0.0, -2.007], [0.0, 0.0, -2.007], [-12.04, 0.0, -2.007], [-8.027, 4.257, 0.0], [-4.013, 4.257, 0.0], [0.0, 4.257, 0.0], [-12.04, 4.257, 0.0], [-6.02, 2.838, 0.0], [-2.007, 2.838, 0.0], [-14.047, 2.838, 0.0], [-10.033, 2.838, 0.0], [-6.02, 1.419, 2.007], [-2.007, 1.419, 2.007], [-14.047, 1.419, 2.007], [-10.033, 1.419, 2.007], [-4.013, 0.0, 2.007], [0.0, 0.0, 2.007], [-12.04, 0.0, 2.007], [-8.027, 0.0, 2.007], [-4.013, 4.257, 4.013], [0.0, 4.257, 4.013], [-12.04, 4.257, 4.013], [-8.027, 4.257, 4.013], [-2.007, 2.838, 4.013], [-14.047, 2.838, 4.013], [-10.033, 2.838, 4.013], [-6.02, 2.838, 4.013], [-2.007, 1.419, 6.02], [-14.047, 1.419, 6.02], [-10.033, 1.419, 6.02], [-6.02, 1.419, 6.02], [0.0, 0.0, 6.02], [-12.04, 0.0, 6.02], [-8.027, 0.0, 6.02], [-4.013, 0.0, 6.02], [-12.047, 4.215, 8.007], [-1.999, 2.882, 8.005], [-4.018, 4.279, 8.031], [-8.02, 4.252, 8.027], [-10.028, 2.815, 8.031], [-16.046, 4.276, 8.036], [-6.025, 2.838, 8.028], [-14.051, 2.819, 8.037], [-10.036, 1.313, 9.988], [-4.006, 0.099, 9.993], [-1.993, 1.493, 10.013], [-12.054, 5.604, 10.018], [-0.005, 0.029, 10.045], [-14.04, 1.4, 10.052], [-8.01, 5.622, 10.063], [-6.032, 1.464, 10.063], [-10.021, 2.618, 12.015], [-4.021, 4.477, 12.028], [0.033, 4.422, 12.129], [-2.018, 2.862, 12.087], [-12.026, 4.23, 12.09], [-14.092, 2.69, 12.138], [-8.067, 4.258, 12.134], [-5.966, 2.822, 12.134], [-2.191, 4.88, 14.111], [-11.798, 2.213, 14.117], [-8.721, 2.128, 14.633], [-5.271, 4.971, 14.648], [-15.106, 4.993, 14.786], [-14.943, 2.096, 14.789], [-5.41, 2.094, 14.707], [-8.587, 5.0, 14.703], [-11.82, 5.01, 14.676], [-2.179, 2.086, 14.674], [-10.333, 0.745, 14.749], [-3.661, 0.673, 14.751], [-13.327, 0.754, 14.776], [-6.998, 0.71, 14.74], [-0.67, 0.665, 14.782], [-10.315, 3.54, 14.86], [-3.68, 3.555, 14.862], [-0.647, 3.566, 14.9], [-13.35, 3.526, 14.903], [-6.997, 3.548, 14.894], [-5.352, 4.961, 16.824], [-8.645, 2.134, 16.813], [-15.002, 4.966, 16.908], [-15.048, 2.127, 16.913], [-11.791, 2.134, 16.877], [-2.202, 4.959, 16.88], [-5.332, 2.125, 16.887], [-8.663, 4.969, 16.883], [-2.196, 2.126, 16.921], [-11.798, 4.968, 16.922], [-10.263, 0.727, 17.077], [-3.729, 0.691, 17.078], [-0.655, 0.69, 17.056], [-13.341, 0.729, 17.054], [-7.0, 0.71, 17.014], [-10.258, 3.536, 17.11], [-3.735, 3.558, 17.112], [-0.653, 3.564, 17.089], [-13.343, 3.529, 17.088], [-7.0, 3.547, 17.05], [-2.19, 2.122, 18.891], [-15.029, 2.128, 18.846], [-11.8, 2.126, 18.894], [-8.621, 2.126, 18.829], [-5.378, 2.12, 18.842], [-2.195, 4.969, 18.896], [-15.021, 4.966, 18.844], [-11.806, 4.972, 18.89], [-8.616, 4.973, 18.84], [-5.374, 4.968, 18.834], [-0.576, 3.545, 20.094], [-13.418, 3.549, 20.096], [-10.201, 3.548, 20.09], [-6.994, 3.547, 20.069], [-3.792, 3.547, 20.096], [-0.572, 0.71, 20.084], [-13.422, 0.708, 20.086], [-10.199, 0.711, 20.084], [-6.994, 0.709, 20.06], [-3.796, 0.708, 20.09], [-2.193, 2.128, 21.842], [-15.023, 2.129, 21.844], [-11.802, 2.129, 21.844], [-8.606, 2.129, 21.826], [-5.383, 2.128, 21.838], [-2.192, 4.965, 21.843], [-15.026, 4.965, 21.845], [-11.801, 4.966, 21.844], [-8.606, 4.966, 21.827], [-5.383, 4.965, 21.838], [-0.588, 3.547, 22.101], [-13.408, 3.548, 22.104], [-10.205, 3.547, 22.107], [-6.995, 3.547, 22.085], [-3.785, 3.547, 22.117], [-0.587, 0.709, 22.095], [-13.409, 0.709, 22.098], [-10.205, 0.709, 22.102], [-6.995, 0.709, 22.079], [-3.785, 0.709, 22.112], [-2.182, 2.128, 24.126], [-15.031, 2.128, 24.13], [-11.799, 2.128, 24.132], [-8.601, 2.128, 24.115], [-5.391, 2.128, 24.148], [-2.181, 4.966, 24.131], [-15.031, 4.966, 24.136], [-11.799, 4.966, 24.138], [-8.602, 4.966, 24.121], [-5.391, 4.966, 24.153], [-0.585, 3.547, 24.39], [-13.413, 3.547, 24.389], [-10.194, 3.546, 24.39], [-7.004, 3.546, 24.396], [-3.78, 3.547, 24.406], [-0.585, 0.711, 24.389], [-13.416, 0.71, 24.389], [-10.194, 0.71, 24.39], [-7.004, 0.709, 24.395], [-3.779, 0.71, 24.407], [-2.184, 2.128, 26.143], [-15.022, 2.13, 26.139], [-11.81, 2.126, 26.139], [-8.594, 2.127, 26.136], [-5.392, 2.128, 26.164], [-2.187, 4.968, 26.15], [-15.019, 4.965, 26.148], [-11.815, 4.967, 26.148], [-8.591, 4.965, 26.144], [-5.392, 4.966, 26.173], [-0.582, 3.553, 27.345], [-13.419, 3.547, 27.389], [-10.194, 3.55, 27.337], [-7.012, 3.55, 27.398], [-3.772, 3.555, 27.393], [-0.59, 0.707, 27.342], [-13.411, 0.708, 27.387], [-10.198, 0.703, 27.342], [-7.008, 0.702, 27.391], [-3.766, 0.707, 27.404]]}}], "notes_on_the_results": {"notes": ["at hole barriers under 0.02 eV the Fermi level is inside r²SCAN's own valence band, whose holes may hold the barrier up", "the search could add or remove atoms at the chemical potentials given, as if from a reservoir, and the interface energy includes what that gained; had the two crystals been their only source, with pure elements left over, the same cells would give 2.00 J/m², or less if those elements reacted in turn"]}, "run_times": ["structure search with the learned potential PET-MAD, 2 runs (206 to 264 atoms): 1,894 to 2,360 s each on 16 vCPUs (AMD EPYC).", "r²SCAN relaxation in our DFT code (206 atoms): 586 s on 16 vCPUs (AMD EPYC).", "r²SCAN single point in our DFT code (206 atoms): 642 s on 60 vCPUs (AMD EPYC).", "r²SCAN relaxation in our DFT code (264 atoms): 1,185 s on 60 vCPUs (Intel Xeon).", "r²SCAN single point in our DFT code (264 atoms): 341 s on 60 vCPUs (AMD EPYC)."]}